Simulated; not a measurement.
{"material": "amorphous SiO₂/largely crystalline HfO₂ with an oxide layer of 75% Dy and 25% Ti", "family": "dipole layers between amorphous silica and largely crystalline hafnia", "design": {"dopant": "Dy", "codopant": "Ti", "share": 25}, "added_cations_1e14_per_cm2": {"Dy": 5.44, "Ti": 1.81}, "method": "Learned potentials made this structure. NEP89 quenched the two films, and PET-MAD relaxed them, and then, with every mass set to 25 u, melted the middle of the stack at 5000 K, held it at 3200 K for 4.5 ps, cooled it to 1400 K in 9 ps and then to 100 K, and relaxed it. r²SCAN in our DFT code at 500 eV (PAW, Γ point, dipole correction) then relaxed it for up to 12 steps, towards 0.12 eV/Å. Atoms tagged 0 stayed where the potentials put them, and those tagged 2 moved as one body. The undoped stacks' and crystalline oxides' values were calculated beforehand in our DFT code, with the same PAW files. A threshold shift is the vacuum step of a blank, which is the same stack with a layer of HfO₂, less this stack's. The learned potential is poor for open 4f shells, so it melted Y in place of Dy, and only the DFT relaxation tells the two apart. There Dy is trivalent, with its 4f electrons held in the core, so their levels are left out of the gap.", "check_against_measurements": "This method missed its check: for six elements, differences between mean shifts were 0.32 V off, where 0.25 was allowed and predicting no change gives 0.44. That supports a large change's direction, and not its size. The other quantities are unchecked. Measured with Dy alone, in other stacks: about −0.25 V from a 1 nm cap, of which an unknown share reached the interface (Van Elshocht et al., Journal of Vacuum Science and Technology B 27, 209, 2009). Measured with Ti alone, in other stacks: about +0.25 V for 1 nm of its oxide (Maeng et al., Applied Physics Letters 96, 082905, 2010).", "limits": "There is no silicon channel, gate metal or fixed charge, and the layer was put at the interface by hand. The potentials have no explicit long-range electrostatics. PET-MAD's energies favour large dipoles more than r²SCAN's do, so it probably exaggerates differences between layers. The slab's free faces can set its gap. The melt's height is fixed by an assumed volume for each oxide, which the added thickness mostly repeats.", "note": "This is one small glass. Its step scatters from glass to glass by 0.6 to 1.2 V, depending on the layer, so only the mean of many is a prediction. A state's shares are as our DFT code divides it among the atoms, and another division would give other shares.", "caution": "Some of these results are doubtful; see the notes after them.", "zero_of_the_shifts": "The blank only adds HfO₂ to HfO₂, which should shift nothing, yet its vacuum step lies 0.26 ± 0.05 V from that of the stack with no layer, for an unknown cause. So the zero of these shifts is unsure by about that much, and those from the blank were mostly more negative than the measured ones. This layer's mean shift is negative from the blank and positive from the stack with no layer, so the calculation doesn't show which way it moves a threshold.", "threshold_shift_of_all_cells_V": {"mean": -0.188, "standard_error": 0.069, "cells": 127, "mean_from_the_stack_with_no_layer": 0.077}, "r2SCAN": {"vacuum_step_hafnia_less_silica_eV": -0.037, "slab_gap_eV": 3.07, "highest_filled_state_shares": {"O": 0.95, "Si": 0.0, "Hf": 0.05, "Dy": 0.0, "Ti": 0.0}, "lowest_empty_state_shares": {"O": 0.2, "Si": 0.01, "Hf": 0.0, "Dy": 0.02, "Ti": 0.76}, "threshold_shift_V": -0.879, "largest_force_left_eV_per_angstrom": 0.114, "dopants": {"Dy": {"effective_coordination_number": 5.15, "oxygen_bond_angstrom": 2.237, "share_of_its_oxygens_on_Si": 0.48, "share_of_its_oxygens_on_Hf": 0.52}, "Ti": {"effective_coordination_number": 4.21, "oxygen_bond_angstrom": 1.861, "share_of_its_oxygens_on_Si": 0.33, "share_of_its_oxygens_on_Hf": 0.44}}, "Si_O_Si_bridges": 39, "oxygens_on_one_Si": 18, "O_O_bonds": 0}, "structure_from_the_learned_potentials": {"cell_angstrom": [10.5, 10.5, 30.0], "elements": "O O O O O O O O O O Si O O Si O Si O Si Si Si O O Si O Si Si O O O O O O O O O Si Si Si Si O O O O Si Si Si Si O O O O O O Si O Si Si Si O Si Si O O O Si O O O O O O O O O Hf O O Hf O O O O Hf Hf O Hf Hf O O O O O O O Hf Hf Hf O O O Hf O O O O Hf O O O O O Hf Hf O O O O Hf O O O Hf Hf O O Hf Hf O O O Hf O Hf O O Hf Hf O Hf O Hf O O O Dy O Dy O O O O Dy O O Ti O Dy Dy O O O O Ti O Dy", "tags": "111111010110011001101100110001111110100000001100101011010100010101000000212212122222111121121111122112211112221212222211212122112222211111212211111111111111111111111", "positions_angstrom": [[2.129, 4.523, 11.598], [3.045, 6.703, 13.088], [10.102, 10.346, 11.337], [1.675, 0.21, 9.526], [10.142, 3.986, 10.823], [2.788, 5.011, 15.838], [4.453, 9.65, 7.191], [8.981, 8.969, 13.306], [8.537, 1.467, 6.743], [9.043, 6.102, 11.831], [3.357, 5.425, 12.169], [7.376, 3.233, 5.43], [0.946, 4.693, 7.432], [6.546, 1.32, 19.789], [5.34, 0.038, 10.856], [6.876, 3.673, 9.353], [5.668, 2.308, 6.955], [4.602, 2.936, 13.585], [1.14, 3.406, 10.886], [7.638, 4.477, 6.471], [7.582, 4.606, 10.429], [6.92, 2.106, 9.897], [7.037, 1.801, 6.215], [3.736, 7.984, 9.25], [9.889, 3.144, 15.389], [0.158, 10.347, 9.804], [4.227, 7.091, 6.844], [0.634, 2.072, 7.023], [2.06, 8.692, 7.325], [1.062, 3.761, 17.323], [4.353, 4.532, 13.217], [4.193, 5.825, 10.836], [8.252, 0.989, 12.928], [9.946, 6.34, 17.854], [6.791, 5.866, 15.185], [10.15, 5.696, 7.455], [9.88, 8.47, 14.542], [1.544, 3.213, 7.761], [5.978, 0.838, 9.602], [6.539, 0.26, 5.838], [0.088, 8.867, 9.157], [5.784, 6.479, 8.82], [7.687, 3.846, 7.969], [4.573, 2.698, 8.081], [6.067, 9.366, 11.797], [4.841, 7.06, 10.031], [0.469, 8.68, 7.575], [9.09, 5.178, 6.33], [5.553, 7.959, 11.185], [5.279, 3.87, 8.995], [3.901, 2.02, 12.488], [10.352, 9.984, 6.799], [1.337, 2.049, 11.726], [8.77, 10.124, 12.211], [9.738, 0.863, 8.93], [7.522, 1.821, 14.113], [5.798, 6.813, 7.213], [9.125, 5.231, 10.492], [4.536, 1.378, 9.037], [9.944, 0.983, 7.329], [3.575, 8.362, 7.661], [7.588, 9.572, 11.263], [6.461, 5.6, 6.384], [8.476, 8.797, 18.199], [6.073, 9.755, 7.054], [6.187, 2.65, 13.68], [9.519, 5.755, 8.948], [6.605, 8.215, 6.902], [3.15, 3.108, 7.42], [6.627, 10.364, 8.47], [1.504, 2.949, 9.349], [10.481, 7.232, 7.058], [4.709, 1.396, 22.753], [9.851, 9.653, 15.662], [1.207, 8.117, 24.143], [1.204, 9.371, 22.559], [6.592, 0.14, 20.923], [6.456, 5.532, 23.042], [4.225, 6.461, 20.022], [1.209, 6.645, 22.755], [6.455, 4.157, 24.512], [8.203, 9.373, 22.56], [9.956, 5.534, 23.042], [4.708, 2.865, 24.144], [5.817, 9.756, 13.311], [1.019, 5.819, 16.614], [1.115, 9.501, 20.498], [9.66, 3.097, 19.446], [8.206, 6.648, 22.752], [9.963, 8.175, 20.235], [2.711, 9.707, 12.32], [1.21, 4.119, 22.563], [2.757, 0.205, 20.788], [1.984, 9.402, 18.602], [2.979, 3.228, 16.816], [3.116, 7.526, 18.462], [3.602, 0.318, 18.84], [2.958, 1.718, 24.57], [2.956, 4.158, 24.521], [4.26, 8.234, 14.824], [8.147, 4.321, 20.348], [9.952, 1.719, 24.57], [2.958, 6.969, 24.57], [4.358, 3.825, 18.022], [0.878, 8.131, 14.061], [8.381, 10.383, 17.01], [1.934, 5.847, 18.491], [6.456, 9.409, 24.518], [8.207, 1.4, 22.744], [4.707, 6.647, 22.751], [5.102, 1.476, 19.156], [9.954, 0.283, 23.043], [5.416, 5.192, 19.006], [6.455, 6.966, 24.569], [9.956, 6.968, 24.568], [4.712, 9.372, 22.558], [4.704, 4.12, 22.561], [2.956, 0.283, 23.042], [4.436, 8.973, 19.337], [0.6, 2.147, 15.025], [1.206, 1.395, 22.759], [5.135, 8.033, 20.897], [4.708, 8.117, 24.142], [9.936, 0.104, 20.884], [2.957, 9.41, 24.511], [8.206, 2.867, 24.139], [5.403, 9.786, 15.396], [6.982, 2.755, 20.28], [8.206, 4.125, 22.557], [6.461, 1.716, 24.567], [8.206, 8.117, 24.143], [9.955, 4.16, 24.514], [6.459, 0.28, 23.042], [6.444, 5.34, 20.905], [4.252, 10.297, 16.927], [0.339, 6.491, 19.664], [8.318, 9.433, 20.18], [7.174, 0.894, 15.407], [1.206, 2.868, 24.147], [7.617, 0.622, 18.761], [2.957, 5.53, 23.047], [9.951, 9.41, 24.515], [6.955, 7.985, 20.424], [7.372, 5.214, 18.53], [3.125, 0.728, 10.819], [10.198, 0.524, 17.836], [2.059, 1.394, 13.696], [4.897, 6.579, 17.524], [6.921, 8.926, 16.225], [9.826, 5.39, 20.906], [9.183, 2.678, 16.769], [4.614, 6.165, 15.262], [2.231, 1.517, 17.776], [3.772, 2.544, 14.964], [10.475, 2.383, 18.103], [8.588, 3.08, 14.323], [7.825, 6.923, 17.061], [1.354, 9.98, 16.65], [2.462, 10.137, 14.81], [1.961, 7.618, 20.296], [10.23, 4.729, 15.205], [9.242, 7.142, 15.198], [2.643, 8.583, 13.702], [1.982, 7.646, 16.671], [8.501, 5.506, 13.888]]}, "structure_after_r2SCAN": {"cell_angstrom": [10.5, 10.5, 30.0], "elements": "O O O O O O O O O O Si O O Si O Si O Si Si Si O O Si O Si Si O O O O O O O O O Si Si Si Si O O O O Si Si Si Si O O O O O O Si O Si Si Si O Si Si O O O Si O O O O O O O O O Hf O O Hf O O O O Hf Hf O Hf Hf O O O O O O O Hf Hf Hf O O O Hf O O O O Hf O O O O O Hf Hf O O O O Hf O O O Hf Hf O O Hf Hf O O O Hf O Hf O O Hf Hf O Hf O Hf O O O Dy O Dy O O O O Dy O O Ti O Dy Dy O O O O Ti O Dy", "tags": "111111010110011001101100110001111110100000001100101011010100010101000000212212122222111121121111122112211112221212222211212122112222211111212211111111111111111111111", "positions_angstrom": [[2.153, 4.482, 11.623], [3.127, 6.653, 13.079], [10.178, 10.317, 11.319], [1.684, 0.222, 9.426], [10.165, 3.97, 10.836], [2.927, 4.959, 15.701], [4.453, 9.65, 7.191], [9.018, 8.915, 13.238], [8.537, 1.467, 6.743], [9.093, 6.129, 11.788], [3.404, 5.387, 12.145], [7.376, 3.233, 5.43], [0.946, 4.693, 7.432], [6.732, 1.265, 19.655], [5.361, -0.004, 10.82], [6.876, 3.673, 9.353], [5.668, 2.308, 6.955], [4.724, 2.915, 13.448], [1.161, 3.376, 10.897], [7.638, 4.477, 6.471], [7.606, 4.588, 10.426], [6.916, 2.106, 9.89], [7.037, 1.801, 6.215], [3.736, 7.984, 9.25], [10.017, 3.088, 15.288], [0.186, 10.351, 9.782], [4.227, 7.091, 6.844], [0.634, 2.072, 7.023], [2.06, 8.692, 7.325], [1.212, 3.71, 17.198], [4.472, 4.512, 13.117], [4.176, 5.807, 10.781], [8.338, 0.966, 12.832], [10.118, 6.284, 17.746], [6.948, 5.889, 15.083], [10.15, 5.696, 7.455], [10.012, 8.464, 14.422], [1.544, 3.213, 7.761], [5.978, 0.838, 9.602], [6.539, 0.26, 5.838], [0.088, 8.867, 9.157], [5.784, 6.479, 8.82], [7.687, 3.846, 7.969], [4.573, 2.698, 8.081], [6.13, 9.345, 11.737], [4.84, 7.054, 10.025], [0.469, 8.68, 7.575], [9.09, 5.178, 6.33], [5.586, 7.926, 11.173], [5.279, 3.87, 8.995], [4.002, 2.039, 12.334], [10.352, 9.984, 6.799], [1.392, 1.995, 11.686], [8.823, 10.079, 12.15], [9.738, 0.863, 8.93], [7.627, 1.811, 14.012], [5.798, 6.813, 7.213], [9.149, 5.219, 10.487], [4.536, 1.378, 9.037], [9.944, 0.983, 7.329], [3.575, 8.362, 7.661], [7.645, 9.54, 11.18], [6.461, 5.6, 6.384], [8.727, 8.782, 18.036], [6.073, 9.755, 7.054], [6.31, 2.642, 13.534], [9.519, 5.755, 8.948], [6.605, 8.215, 6.902], [3.15, 3.108, 7.42], [6.627, 10.364, 8.47], [1.504, 2.949, 9.349], [10.481, 7.232, 7.058], [4.908, 1.321, 22.592], [10.014, 9.667, 15.513], [1.406, 8.042, 23.982], [1.403, 9.296, 22.399], [6.792, 0.067, 20.766], [6.654, 5.458, 22.881], [4.402, 6.415, 19.872], [1.408, 6.571, 22.594], [6.654, 4.083, 24.352], [8.402, 9.298, 22.399], [10.155, 5.459, 22.882], [4.907, 2.79, 23.983], [5.935, 9.768, 13.242], [1.173, 5.781, 16.49], [1.301, 9.435, 20.353], [9.846, 3.044, 19.306], [8.405, 6.574, 22.592], [10.148, 8.108, 20.088], [2.878, 9.681, 12.246], [1.408, 4.045, 22.402], [2.94, 0.142, 20.646], [2.182, 9.347, 18.464], [3.133, 3.196, 16.691], [3.303, 7.486, 18.319], [3.777, 0.279, 18.725], [3.157, 1.643, 24.409], [3.155, 4.084, 24.36], [4.445, 8.194, 14.723], [8.33, 4.272, 20.199], [10.15, 1.644, 24.409], [3.157, 6.894, 24.41], [4.529, 3.789, 17.862], [0.998, 8.209, 13.871], [8.561, 10.381, 16.876], [2.123, 5.799, 18.331], [6.655, 9.334, 24.357], [8.406, 1.326, 22.583], [4.905, 6.573, 22.59], [5.274, 1.44, 19.06], [10.153, 0.208, 22.882], [5.593, 5.148, 18.857], [6.654, 6.892, 24.409], [10.155, 6.894, 24.408], [4.911, 9.297, 22.397], [4.902, 4.046, 22.401], [3.155, 0.208, 22.882], [4.614, 8.926, 19.212], [0.734, 2.118, 14.885], [1.404, 1.321, 22.599], [5.34, 7.97, 20.742], [4.907, 8.042, 23.981], [10.125, 0.043, 20.722], [3.156, 9.335, 24.351], [8.405, 2.792, 23.978], [5.584, 9.746, 15.319], [7.207, 2.685, 20.145], [8.405, 4.05, 22.396], [6.66, 1.641, 24.406], [8.404, 8.043, 23.983], [10.154, 4.086, 24.353], [6.658, 0.206, 22.881], [6.622, 5.28, 20.745], [4.431, 10.23, 16.832], [0.537, 6.432, 19.537], [8.52, 9.376, 20.025], [7.28, 0.888, 15.301], [1.405, 2.794, 23.986], [7.774, 0.578, 18.6], [3.156, 5.456, 22.886], [10.15, 9.335, 24.354], [7.141, 7.919, 20.194], [7.543, 5.168, 18.377], [3.138, 0.696, 10.757], [10.393, 0.456, 17.741], [2.23, 1.352, 13.631], [5.057, 6.545, 17.381], [7.108, 8.9, 16.13], [10.02, 5.319, 20.747], [9.344, 2.544, 16.652], [4.766, 6.133, 15.172], [2.416, 1.462, 17.623], [3.917, 2.502, 14.83], [10.674, 2.312, 17.993], [8.704, 3.054, 14.237], [8.013, 6.909, 16.976], [1.515, 9.932, 16.542], [2.681, 10.112, 14.73], [2.156, 7.563, 20.148], [10.353, 4.674, 15.129], [9.464, 7.113, 15.118], [2.805, 8.562, 13.64], [2.133, 7.611, 16.511], [8.643, 5.49, 13.844]]}, "notes_on_the_results": {"known_limit": "Where our DFT code holds a lanthanide's 4f shell in the core, it uses pslibrary's PAW files with an added f projector. That projector was set by agreement with VASP, so a repeat in VASP isn't wholly independent. "}, "run_times": ["melt and quench of 2 cells with the learned potential PET-MAD, 64 runs (165 atoms): 1,990 to 5,839 s each on 4 vCPUs (AMD EPYC, Intel Xeon).", "r²SCAN relaxation in our DFT code, 128 runs (165 atoms): 114 to 1,464 s each on 16 vCPUs (AMD EPYC, Intel Xeon).", "HSE06 single point in our DFT code, 4 runs (165 atoms): 517 to 882 s each on 16 vCPUs (AMD EPYC)."]}